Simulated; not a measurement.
{"conductor": "Rh (fcc)", "boundary": "Σ9 (221)[1-10] symmetric tilt boundary", "disorientation_deg": 38.9, "guest": "O", "series": ["The resistance that guests add to the Σ9 (221)[1-10] symmetric tilt boundary of Rh (fcc)", "The resistance that O adds to conductors' grain boundaries"], "method": "Landauer transmission at zero bias between two semi-infinite perfect crystals, from plane-wave PAW DFT in our DFT code, in r²SCAN, PBEsol and LAK (the meta-GGA of Lebeda, Aschebrock and Kümmel), all on one structure. The junction's potential comes from a slab of 79 atoms, with about 15 Å or more of each crystal, k-points that span 38 Å or more, a Gaussian smearing of 0.1 eV and no search for lower electronic states. Each crystal's potential comes from a bulk run of its own. The plane waves fade out smoothly around 540 eV in r²SCAN, 510 eV in PBEsol and 570 eV in LAK. The conductance per area, G, is averaged over the electrons' energies at 300 K, with the atoms at rest, and is summed over 748 inequivalent k-points in r²SCAN, which the program refined. With G₁ and G₂ the perfect crystals' ballistic conductances, the specific resistance is 1/G − (1/G₁ + 1/G₂)/2, a formula that takes the arriving electrons' directions to be randomised. 1 fΩ m² is 10⁻¹⁵ Ω m². Those sizes and methods are of the cell with 4.62 guests per nm². The clean boundary has the same cutoffs, in its own repeat.", "structure_found_by": "The clean boundary is flat, ordered and at 0 K. 1,850 trials on interatomic potentials, ranked by the learned potential PET-MAD, proposed its forms. r²SCAN relaxed the best in a periodic bicrystal, whose boundaries are about 12 Å apart, and this is the lowest that ended soundly, or the simplest that ties with it. It was then set between two perfect crystals at r²SCAN's lattice, which were held at the offset of that bicrystal's grains, and r²SCAN relaxed the 19 Å between them again, in a slab with about 7 Å or more of each. At 1.15 guests per nm², a learned potential proposed the guest's sites, r²SCAN relaxed 6 of them, and the lowest sound one was taken. Each denser cell starts from that site in a smaller repeat, with no new search, so it needn't be the lowest form at its coverage, and whether it would form wasn't calculated. Every cell was relaxed as a bicrystal with guests at one of its two boundaries, whose grains could part and slide, and then between perfect crystals as the clean one was. The guests are an ordered array, and not a random one. The dilute guest had no moment over 0.1 μB, so no cell has spin.", "tests": "On 15 ordered grain boundaries in 11 conductors, 25 Å of each crystal in the slab changed the resistance by at most 0.5%. Relaxing a region about 10 Å thicker around each of those boundaries changed its resistance by at most 2%. As a second code, SIESTA with TBtrans repeated 200 of our smaller ordered boundaries in PBEsol, on the same structures and by the same formula. Of those, 95 had a guest, and 183 were drawn at random. It gave no result on 2 more. Our DFT code's whole resistance differed from SIESTA's by a median 1.3%, and by at most 20%. In seven null tests, in which the guest was the host's own atom in a shaken supercell, the resistance came within 1.5% of the clean boundary's, and our margin for a real change is twice that. Without the refined run, what the guests add in the main method moved by a median 0.2% of the clean boundary's resistance, and by at most 3%, in 51 cells of 19 cases. A null test at copper's coherent twin was then 3.6% off, so without that run the margin is 7% at a boundary that reflects under a tenth.", "lab_check": "We found no usable measurement of what a known amount of an impurity adds to a boundary's resistance. On elemental metals' clean boundaries this method missed its lab check, as in earlier studies, since real polycrystals resisted up to several times as much.", "the_dilute_site": {"about": "In r²SCAN, PBEsol and RPBE, on r²SCAN's structures, scaled to each method's lattice, at a fixed length and at 0 K. A negative energy favours the boundary over the guest's lowest site in the bulk. In 20 tests, twice the area moved such an energy by about 0.04 eV on average (3 to 6% of the mean size), and by 0.2 eV at most. The lab check above isn't of these energies.", "sort": "an added atom", "distance_from_the_boundary's_plane_A": 0.92, "segregation_energy_eV": {"r²SCAN": -0.99, "PBEsol": -1.23, "RPBE": -0.96}}, "by_coverage": [{"guests_per_nm2": 1.15, "guests'_spacing_along_their_rows_and_between_those_A": [9.7, 9.0], "doubts": ["Some of these results are doubtful; see the notes after them."], "results": {"r²SCAN": {"specific_resistance_fOhm_m2": 0.434, "conductance_per_fOhm_m2": 1.139, "perfect_crystal's_ballistic_conductance_per_fOhm_m2": 2.26, "percent_of_channels_reflected": 49.5, "program's_estimate_of_the_k_sum's_error_in_the_conductance_percent": 0.8}, "PBEsol": {"specific_resistance_fOhm_m2": 0.436, "conductance_per_fOhm_m2": 1.135, "perfect_crystal's_ballistic_conductance_per_fOhm_m2": 2.25, "percent_of_channels_reflected": 49.5, "program's_estimate_of_the_k_sum's_error_in_the_conductance_percent": 0.8}, "LAK": {"specific_resistance_fOhm_m2": 0.429, "conductance_per_fOhm_m2": 1.151, "perfect_crystal's_ballistic_conductance_per_fOhm_m2": 2.27, "percent_of_channels_reflected": 49.4, "program's_estimate_of_the_k_sum's_error_in_the_conductance_percent": 0.9}}, "clean_boundary's_specific_resistance_fOhm_m2": {"r²SCAN": 0.404, "PBEsol": 0.407, "LAK": 0.397}, "added_resistance_fOhm_m2": {"r²SCAN": 0.03, "PBEsol": 0.028, "LAK": 0.032}, "added_as_percent_of_the_clean": {"r²SCAN": 7, "PBEsol": 7, "LAK": 8}, "agreement": "All 3 methods with a value have it raise the resistance, by 7% to 8%.", "in_r²SCAN": {"guest's_neighbours_within_1.25_times_its_shortest_bonds_A": {"Rh": [2.04, 2.07, 2.08, 2.08, 2.09]}, "widening_over_the_clean_boundary_A": 0.06, "grains'_slide_from_the_start_A": 0.03, "largest_change_in_a_distance_under_3.5_A_from_the_start_A": 0.04, "guest's_Bader_charge_e": -0.88}, "notes_on_the_results": {"doubts": ["In r²SCAN and PBEsol and LAK this cell or the clean one lacks the second, refined self-consistent run, so their difference is less sure."]}}, {"guests_per_nm2": 2.31, "guests'_spacing_along_their_rows_and_between_those_A": [5.4, 8.1], "doubts": ["Some of these results are doubtful; see the notes after them."], "results": {"r²SCAN": {"specific_resistance_fOhm_m2": 0.454, "conductance_per_fOhm_m2": 1.115, "perfect_crystal's_ballistic_conductance_per_fOhm_m2": 2.25, "percent_of_channels_reflected": 50.6, "program's_estimate_of_the_k_sum's_error_in_the_conductance_percent": 0.8}, "PBEsol": {"specific_resistance_fOhm_m2": 0.453, "conductance_per_fOhm_m2": 1.113, "perfect_crystal's_ballistic_conductance_per_fOhm_m2": 2.24, "percent_of_channels_reflected": 50.4, "program's_estimate_of_the_k_sum's_error_in_the_conductance_percent": 0.8}, "LAK": {"specific_resistance_fOhm_m2": 0.452, "conductance_per_fOhm_m2": 1.122, "perfect_crystal's_ballistic_conductance_per_fOhm_m2": 2.27, "percent_of_channels_reflected": 50.7, "program's_estimate_of_the_k_sum's_error_in_the_conductance_percent": 0.8}}, "clean_boundary's_specific_resistance_fOhm_m2": {"r²SCAN": 0.404, "PBEsol": 0.407, "LAK": 0.397}, "added_resistance_fOhm_m2": {"r²SCAN": 0.049, "PBEsol": 0.046, "LAK": 0.055}, "added_as_percent_of_the_clean": {"r²SCAN": 12, "PBEsol": 11, "LAK": 14}, "agreement": "All 3 methods with a value have it raise the resistance, by 11% to 14%.", "in_r²SCAN": {"guest's_neighbours_within_1.25_times_its_shortest_bonds_A": {"Rh": [2.03, 2.07, 2.07, 2.08, 2.1]}, "widening_over_the_clean_boundary_A": 0.12, "grains'_slide_from_the_start_A": 0.06, "largest_change_in_a_distance_under_3.5_A_from_the_start_A": 0.21, "guest's_Bader_charge_e": -0.88}, "notes_on_the_results": {"doubts": ["In r²SCAN and PBEsol and LAK this cell or the clean one lacks the second, refined self-consistent run, so their difference is less sure."]}}, {"guests_per_nm2": 4.62, "guests'_spacing_along_their_rows_and_between_those_A": [2.7, 8.1], "doubts": ["Some of these results are doubtful; see the notes after them."], "results": {"r²SCAN": {"specific_resistance_fOhm_m2": 0.552, "conductance_per_fOhm_m2": 1.005, "perfect_crystal's_ballistic_conductance_per_fOhm_m2": 2.26, "percent_of_channels_reflected": 55.5, "program's_estimate_of_the_k_sum's_error_in_the_conductance_percent": 0.9}, "PBEsol": {"specific_resistance_fOhm_m2": 0.545, "conductance_per_fOhm_m2": 1.009, "perfect_crystal's_ballistic_conductance_per_fOhm_m2": 2.24, "percent_of_channels_reflected": 55.0, "program's_estimate_of_the_k_sum's_error_in_the_conductance_percent": 0.8}, "LAK": {"specific_resistance_fOhm_m2": 0.556, "conductance_per_fOhm_m2": 1.005, "perfect_crystal's_ballistic_conductance_per_fOhm_m2": 2.28, "percent_of_channels_reflected": 55.8, "program's_estimate_of_the_k_sum's_error_in_the_conductance_percent": 0.8}}, "clean_boundary's_specific_resistance_fOhm_m2": {"r²SCAN": 0.404, "PBEsol": 0.407, "LAK": 0.397}, "added_resistance_fOhm_m2": {"r²SCAN": 0.148, "PBEsol": 0.138, "LAK": 0.159}, "added_as_percent_of_the_clean": {"r²SCAN": 37, "PBEsol": 34, "LAK": 40}, "agreement": "All 3 methods with a value have it raise the resistance, by 34% to 40%.", "in_r²SCAN": {"guest's_neighbours_within_1.25_times_its_shortest_bonds_A": {"Rh": [1.91, 1.99, 2.01]}, "widening_over_the_clean_boundary_A": 0.35, "grains'_slide_from_the_start_A": 0.51, "largest_change_in_a_distance_under_3.5_A_from_the_start_A": 0.59, "guest's_Bader_charge_e": -0.85}, "notes_on_the_results": {"doubts": ["From its start at the searched site the grains slid by 0.5 Å, and neighbours' distances changed by up to 0.6 Å. So the boundary has changed its form, and the added resistance includes that.", "In r²SCAN and PBEsol and LAK this cell or the clean one lacks the second, refined self-consistent run, so their difference is less sure."]}}], "the_boundary": {"about": "In r²SCAN, for the clean boundary in the periodic bicrystal. A bond joins atoms within 3.24 Å. An atom is disturbed if its neighbours lie, as a root mean square, over a tenth of the shortest bond from their places in either grain.", "lattice_constants_A": [3.801, 3.801, 3.801], "energy_J_m2": 1.179, "excess_volume_A3_per_A2": 0.27, "repeat's_area_A2": 21.7, "the_boundary's_plane_is": "a glide plane", "disturbed_atoms_per_nm2": 36.9, "net_bonds_missing_per_nm2": 27.7, "shortest_distances_A": {"bicrystal": {"Rh–Rh": 2.49}, "bulk": {"Rh–Rh": 2.69}}}, "structure_at_4.62_guests_per_nm2": {"guest's_place_among_the_atoms_between_counted_from_0": 15, "repeat_in_the_plane_A": [[2.6874, 0.0, 0.0], [0.0, 8.0623, 0.0]], "lower_crystal": {"fills_the_heights_below_A": 2.656, "vectors_A": [[-2.6874, 0.0, 0.0], [0.0, -8.0623, 0.0], [1.3437, 2.2395, 0.6334]], "atoms_A": [["Rh", 2.015, 6.06, 6.14]]}, "atoms_between_A": [["Rh", 0.672, 2.917, 2.979], ["Rh", 2.015, 5.167, 3.609], ["Rh", 0.672, 7.404, 4.24], ["Rh", 2.016, 1.572, 4.888], ["Rh", 0.672, 3.829, 5.491], ["Rh", 2.016, 6.066, 6.151], ["Rh", 0.672, 0.223, 6.782], ["Rh", 2.016, 2.48, 7.384], ["Rh", 0.672, 4.72, 8.026], ["Rh", 2.016, 6.912, 8.735], ["Rh", 0.672, 1.119, 9.268], ["Rh", 2.016, 3.349, 9.846], ["Rh", 0.672, 5.579, 10.727], ["Rh", 2.015, 7.977, 11.168], ["Rh", 0.672, 2.019, 11.852], ["O", 0.671, 4.006, 11.979], ["Rh", 2.014, 6.569, 13.139], ["Rh", 0.671, 4.403, 13.851], ["Rh", 2.015, 2.055, 14.264], ["Rh", 0.671, 7.916, 14.958], ["Rh", 2.014, 5.688, 15.683], ["Rh", 0.67, 3.412, 16.255], ["Rh", 2.014, 1.199, 16.86], ["Rh", 0.67, 7.038, 17.54], ["Rh", 2.014, 4.762, 18.169], ["Rh", 0.67, 2.532, 18.797], ["Rh", 2.014, 0.31, 19.434], ["Rh", 0.67, 6.123, 20.047], ["Rh", 2.014, 3.883, 20.695], ["Rh", 0.67, 1.645, 21.331], ["Rh", 2.014, 7.463, 21.961]], "upper_crystal": {"fills_the_heights_above_A": 22.277, "vectors_A": [[2.6874, 0.0, 0.0], [0.0, 8.0623, 0.0], [-1.3437, -2.2395, 0.6334]], "atoms_A": [["Rh", 0.67, 2.543, 18.793]]}}, "run_times": ["r²SCAN relaxation between two leads, in our DFT code (52 atoms): 14 s on one H200.", "r²SCAN relaxation of a bicrystal and its third vector, in our DFT code, 4 runs (76 to 153 atoms): 39 to 259 s each on 32 vCPUs (AMD EPYC, AMD EPYC 9755, Intel Xeon).", "r²SCAN relaxation between two leads, in our DFT code, 3 runs (53 to 209 atoms): 68 to 742 s each on 32 vCPUs (AMD EPYC, AMD EPYC 9755).", "r²SCAN transmission in our DFT code, 2 runs (79 to 313 atoms): 81 to 445 s each on one H100.", "PBEsol transmission in our DFT code, 2 runs (78 to 313 atoms): 41 to 383 s each on one H100.", "LAK transmission in our DFT code (313 atoms): 453 s on one H100.", "r²SCAN transmission in our DFT code, 2 runs (78 to 157 atoms): 295 to 4,038 s each on 32 vCPUs (AMD EPYC, AMD EPYC 9755).", "LAK transmission in our DFT code, 3 runs (78 to 157 atoms): 724 to 3,624 s each on 32 vCPUs (AMD EPYC, AMD EPYC 9755, Intel Xeon).", "PBEsol transmission in our DFT code, 2 runs (79 to 157 atoms): 1,533 to 1,840 s each on 32 vCPUs (AMD EPYC, Intel Xeon).", "r²SCAN relaxation of a bicrystal and its third vector, in our DFT code, 2 runs (38 to 39 atoms): 18 to 105 s each on 16 vCPUs (AMD EPYC 9R45)."]}